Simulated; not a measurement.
{"fragment": "SiHBr2", "formula": "SiHBr2", "face": "C49-TiSi₂(021)", "about": "Part of a network of reactions for the thermal atomic layer deposition of TiSi2 on itself. The slab was cut from the crystal at rev-vdW-DF2's lattice (a = 3.537, b = 13.585, c = 3.572 Å), and is 8.6 Å thick, with its lowest 56% of atoms held and Si outermost. In rev-vdW-DF2 it had the lowest surface energy, by only 0.1%, of 34 endings of 9 low-index faces that aren't polar, each in its smallest cell, at chemical potentials midway between those of the film's equilibria with its two neighbouring solids. In rev-vdW-DF2's tests of this slab with Cl, CO and an adatom, a finer k-mesh than the energies' moved an energy of adsorption by up to 0.010 eV (0.7%), a wider cell (where the site was the same) by 0.01 eV (0.8%), and more held layers by 0.04 eV (3.3%), where the percentages are of those energies' mean size. By rev-vdW-DF2's static energies this ending would take up more Si even at the film's Si-poor limit, so a lone fragment here binds to a face that would probably be partly covered. The solid TiSi2 of a cycle's reactions is the usual form, against which this one's static energy is -0.015 eV an atom in rev-vdW-DF2. The film is taken to be this form of the crystal, though it may grow in another, or be amorphous.", "method": "Plane-wave PAW DFT. rev-vdW-DF2 made the structures and vibrations, from starts that learned potentials proposed, and r²SCAN+rVV10, optB88-vdW and RPBE are single points on those structures. optB88-vdW is close kin to rev-vdW-DF2, so their agreement shows little, and RPBE has no dispersion, so it binds large fragments too weakly. A star marks what is adsorbed. Each fragment is alone in its cell on a clean face, where a film that grows is crowded and rough. Energies are electronic, with no zero-point energy unless they say so. The slab is Ti30Si60, with its lowest 50 atoms held, in a cell of 1.36 nm² by 25 Å, with a dipole correction. Its k-mesh is 2×2 shifted for structures and 3×3 for energies, which are extrapolated from a Gaussian smearing of 0.2 eV. Each energy had a search for lower electronic states. rev-vdW-DF2's also tested for a magnet, and the other methods have spin only where it found one. Free molecules and solids were relaxed in rev-vdW-DF2 too, in cells and meshes of their own, and each method has one cutoff for them and the slab. Atoms count as bonded within 1.22 times the sum of their covalent radii plus 0.1 Å, and hollows of different stacking aren't told apart. Wavenumbers are with the slab held still, so by the reduced mass the stretch of a bond to one of its atoms is too low, by up to about half where that atom is much the lighter.", "search": "The learned potential PET-MAD relaxed 112 starts, which were made by docking it at random sites. It then tried 64 changes to the lowest. Another learned potential relaxed 144 more starts. DFT relaxed 5 of the proposed structures.", "known_errors": ["Against 9 binding energies of H, O and small molecules on Ru, Rh and Ir, derived from measurements, the mean absolute error was 0.33 eV (29% of the mean size) in rev-vdW-DF2, 0.49 (43%) in r²SCAN+rVV10, 0.33 (29%) in optB88-vdW and 0.29 (25%) in RPBE. In rev-vdW-DF2, all of them were too strong. RPBE's error is mostly that of NH₃ and two alkanes, which it binds too weakly or not at all. In rev-vdW-DF2, 7 differences between them of over 0.2 eV (0.61 on average) were 25% off, and 100% had the right sign. So rev-vdW-DF2 missed our pass mark (0.2 eV and 25%, with differences under 50% off and 85% right in sign). Trends between faces are barely tested. No measured case had a halogen, a precursor or a large ligand, or was on Mo or a compound.", "A random 75 early fragments were searched again, about three times as hard and from another seed. In rev-vdW-DF2 that found a state over 0.1 eV lower (3% of a mean formation energy) in 6 of them, by at most 0.8 eV. The larger ones among them had had about 50 to 65 starts on PET-MAD, where later ones have 112."], "first_starts_that_became_something_else_on_PET-MAD": {"SiHBr* + Br*": 32, "SiH* + 2 Br*": 12, "SiBr* + Br* + H*": 4, "SiBr2* + H*": 1}, "formation_energy_eV": {"reaction": "2 HBr(g) + SiH4(g) → SiHBr2* + 2.5 H2(g)", "rev-vdW-DF2": -2.56, "r²SCAN+rVV10": -2.67, "optB88-vdW": -2.59, "RPBE": -1.59, "range": "1.08 eV, 46% of their mean size (0.11 eV without RPBE)", "signs": "agree"}, "in_rev-vdW-DF2": {"bonded": "Si to 1 Si and 1 Ti; H to 1 Ti", "bonds_to_the_slab_Å": {"Si2–Si(s)": [2.3], "Si2–Ti(s)": [2.87], "H3–Ti(s)": [1.97]}, "own_bonds_Å": {"Br1–Si2": 2.23, "Si2–H3": 1.56, "Si2–Br4": 2.23}, "bader_charge_e": -0.38, "bader_charges_e": {"Br1": -0.64, "Si2": 1.55, "H3": -0.66, "Br4": -0.64}, "work_function_eV": {"clean": 4.95, "with_it": 4.94}, "d_band_centre_of_the_bonded_atoms_when_clean_eV": 1.01, "largest_move_of_a_slab_atom_Å": 0.27, "wavenumbers_cm-1": "28 37 38 74 81 143 256 427 431 557 1118 1703", "poses_and_their_eV_above_it_on_the_structures_mesh": [["Si to 1 Si and 1 Ti; H to 1 Ti", 0.0], ["Br to 1 Si and 1 Ti; Si to 1 Si and 1 Ti; Br to 1 Si and 2 Ti", 0.01], ["Si to 1 Si", 0.14]], "structure_Å": "Br1 0.00 0.00 2.81; Si2 1.40 -1.13 1.49; H3 2.37 -0.01 0.99; Br4 2.72 -2.36 2.81; Ti(s) 2.37 -0.01 -0.97; Si(s) 0.51 -2.16 -0.37"}, "run_times": ["a search for a fragment's poses with the learned potential PET-MAD (94 atoms): 480 s on 16 vCPUs (Intel Xeon).", "relaxations with a learned potential, and not DFT (94 atoms): 10 s on one shared H100.", "rev-vdW-DF2 relaxation of a slab, 6 runs (90 to 94 atoms): 52 to 476 s each on 16 vCPUs (Intel Xeon).", "rev-vdW-DF2 single point on a slab, with a search for lower electronic states, 4 runs (90 to 94 atoms): 31 to 369 s each on 16 vCPUs (AMD EPYC, Intel Xeon).", "r²SCAN+rVV10 single point on a slab, with a search for lower electronic states, 2 runs (90 to 94 atoms): 119 to 268 s each on 16 vCPUs (AMD EPYC, Intel Xeon).", "optB88-vdW single point on a slab, with a search for lower electronic states, 2 runs (90 to 94 atoms): 33 to 70 s each on 16 vCPUs (AMD EPYC, Intel Xeon).", "RPBE single point on a slab, with a search for lower electronic states, 2 runs (90 to 94 atoms): 38 to 44 s each on 16 vCPUs (AMD EPYC).", "rev-vdW-DF2 force constants of an adsorbate by finite differences in the DFT code (94 atoms): 334 s on 16 vCPUs (AMD EPYC)."]}